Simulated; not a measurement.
{"series": "Sb on S in 2H-WS₂", "what_changes": "the dopant's concentration, and with it the shape of its ordered array", "about": "These values are gathered from the members' own records, and the series may have further members that aren't given here. A pair of members is compared in the methods that have both. The methods disagree on it if two put it in opposite orders, each by more than any stated margin, and it's otherwise too close to tell if one is within that margin. Signs are counted likewise. A percentage is null where the mean size is within the margin. Agreement between methods doesn't show that they're right.", "quantities": [{"quantity": "free electrons for each dopant, with holes negative", "methods_and_checks": ["Plane-wave PAW calculations in VASP 6.6.1 (our patched build) of ordered supercells with the undoped lattice, on r²SCAN's structures (with rVV10 in a layered host), with no spin–orbit coupling. Our own script unfolds their bands onto the host's."], "members": [{"member": "1% of the S sites (3.7×10²⁰ cm⁻³)", "r²SCAN": -1.0, "TASK": -1.0, "LAK": -1.0}, {"member": "2.08% of the S sites (7.7×10²⁰ cm⁻³)", "HSE06": -1.0, "r²SCAN": -1.0, "TASK": -1.0, "LAK": -1.0}, {"member": "6.25% of the S sites (2.3×10²¹ cm⁻³)", "note": "In TASK and LAK it has a moment. In HSE06, r²SCAN, TASK and LAK its carriers are neither clearly free nor clearly bound."}], "agreement": {"margin": 0.15, "all methods": {"on_each_member's_sign": {"agree": 2, "disagree": 0}, "on_each_pair's_order": {"agree": 0, "disagree": 0, "too_close_to_tell": 1}}, "TASK against r²SCAN": {"on_each_member's_sign": {"agree": 2, "disagree": 0}, "on_each_pair's_order": {"agree": 0, "disagree": 0, "too_close_to_tell": 1}, "mean_difference": 0.0, "mean_absolute_difference_as_percent_of_the_mean_size": 0.0, "mean_absolute_difference_in_changes_between_members_as_percent_of_their_mean_size": null}, "LAK against r²SCAN": {"on_each_member's_sign": {"agree": 2, "disagree": 0}, "on_each_pair's_order": {"agree": 0, "disagree": 0, "too_close_to_tell": 1}, "mean_difference": 0.0, "mean_absolute_difference_as_percent_of_the_mean_size": 0.0, "mean_absolute_difference_in_changes_between_members_as_percent_of_their_mean_size": null}}}, {"quantity": "the change in the gap between the host's band edges, at the undoped lattice, in eV", "methods_and_checks": ["Plane-wave PAW calculations in VASP 6.6.1 (our patched build) of ordered supercells with the undoped lattice, on r²SCAN's structures (with rVV10 in a layered host), with no spin–orbit coupling. Our own script unfolds their bands onto the host's. None of these functionals has the carriers' dynamical screening, which narrows a real doped crystal's gap, and only the hybrid has part of their exchange. The gap's narrowing by carriers missed our check: for Si in β-Ga₂O₃ and Zn in GaAs, HSE06 gave only about 12% of that inferred from measurements, and the meta-GGAs about 5%. For 11 isovalent dopants in tetrahedral hosts and In₂O₃, HSE06's change of gap, with the lattice free, always had the measured sign, and a median error of 0.02 eV, or 18% (15 to 34% in the meta-GGAs). It missed our check on the differences between one host's dopants. The array's shape matters. For 147 dopants in two shapes of cell, scaled to one concentration, r²SCAN's change of gap differed by a median of 0.012 eV (28% of it), and for one in ten by over 0.04 eV, or more than its own size. The edges are the host's own, at Γ and at 0.53 of the way from Γ to K, and each is the mean of any states that the dopant splits, at one k-point of the cell. Its own states, a split-off one or another valley may lie further into the gap."], "members": [{"member": "1% of the S sites (3.7×10²⁰ cm⁻³)", "r²SCAN": -0.037, "TASK": -0.047, "LAK": -0.044}, {"member": "2.08% of the S sites (7.7×10²⁰ cm⁻³)", "HSE06": -0.112, "r²SCAN": -0.067, "TASK": -0.088, "LAK": -0.082}, {"member": "6.25% of the S sites (2.3×10²¹ cm⁻³)", "note": "In TASK and LAK it has a moment. In HSE06, r²SCAN, TASK and LAK its carriers are neither clearly free nor clearly bound.", "HSE06": -0.243, "r²SCAN": -0.16, "TASK": -0.202, "LAK": -0.177}], "agreement": {"margin": 0.01, "all methods": {"on_each_member's_sign": {"agree": 3, "disagree": 0}, "on_each_pair's_order": {"agree": 3, "disagree": 0}}, "TASK against r²SCAN": {"on_each_member's_sign": {"agree": 3, "disagree": 0}, "on_each_pair's_order": {"agree": 3, "disagree": 0}, "mean_difference": -0.0243, "mean_absolute_difference_as_percent_of_the_mean_size": 27.7, "mean_absolute_difference_in_changes_between_members_as_percent_of_their_mean_size": 26.0}, "LAK against r²SCAN": {"on_each_member's_sign": {"agree": 3, "disagree": 0}, "on_each_pair's_order": {"agree": 3, "disagree": 0}, "mean_difference": -0.013, "mean_absolute_difference_as_percent_of_the_mean_size": 14.8, "mean_absolute_difference_in_changes_between_members_as_percent_of_their_mean_size": 8.1}, "HSE06 against r²SCAN": {"on_each_member's_sign": {"agree": 2, "disagree": 0}, "on_each_pair's_order": {"agree": 1, "disagree": 0}, "mean_difference": -0.064, "mean_absolute_difference_as_percent_of_the_mean_size": 56.4, "mean_absolute_difference_in_changes_between_members_as_percent_of_their_mean_size": 40.9}}}, {"quantity": "the change in the gap once the lattice is free, in eV", "methods_and_checks": ["Plane-wave PAW calculations in VASP 6.6.1 (our patched build) of ordered supercells with the undoped lattice, on r²SCAN's structures (with rVV10 in a layered host), with no spin–orbit coupling. Our own script unfolds their bands onto the host's. None of these functionals has the carriers' dynamical screening, which narrows a real doped crystal's gap, and only the hybrid has part of their exchange. The gap's narrowing by carriers missed our check: for Si in β-Ga₂O₃ and Zn in GaAs, HSE06 gave only about 12% of that inferred from measurements, and the meta-GGAs about 5%. For 11 isovalent dopants in tetrahedral hosts and In₂O₃, HSE06's change of gap, with the lattice free, always had the measured sign, and a median error of 0.02 eV, or 18% (15 to 34% in the meta-GGAs). It missed our check on the differences between one host's dopants. The array's shape matters. For 147 dopants in two shapes of cell, scaled to one concentration, r²SCAN's change of gap differed by a median of 0.012 eV (28% of it), and for one in ten by over 0.04 eV, or more than its own size. The edges are the host's own, at Γ and at 0.53 of the way from Γ to K, and each is the mean of any states that the dopant splits, at one k-point of the cell. Its own states, a split-off one or another valley may lie further into the gap. To that is added the undoped host's change of gap, in r²SCAN+rVV10, under the strain that would free the doped cell."], "members": [{"member": "1% of the S sites (3.7×10²⁰ cm⁻³)", "r²SCAN": -0.041, "TASK": -0.051, "LAK": -0.048}, {"member": "2.08% of the S sites (7.7×10²⁰ cm⁻³)", "HSE06": -0.108, "r²SCAN": -0.063, "TASK": -0.084, "LAK": -0.078}, {"member": "6.25% of the S sites (2.3×10²¹ cm⁻³)", "note": "In TASK and LAK it has a moment. In HSE06, r²SCAN, TASK and LAK its carriers are neither clearly free nor clearly bound.", "HSE06": -0.141, "r²SCAN": -0.057, "TASK": -0.099, "LAK": -0.074}], "agreement": {"margin": 0.01, "all methods": {"on_each_member's_sign": {"agree": 3, "disagree": 0}, "on_each_pair's_order": {"agree": 2, "disagree": 0, "too_close_to_tell": 1}}, "TASK against r²SCAN": {"on_each_member's_sign": {"agree": 3, "disagree": 0}, "on_each_pair's_order": {"agree": 2, "disagree": 0, "too_close_to_tell": 1}, "mean_difference": -0.0243, "mean_absolute_difference_as_percent_of_the_mean_size": 45.3, "mean_absolute_difference_in_changes_between_members_as_percent_of_their_mean_size": 145.5}, "LAK against r²SCAN": {"on_each_member's_sign": {"agree": 3, "disagree": 0}, "on_each_pair's_order": {"agree": 2, "disagree": 0, "too_close_to_tell": 1}, "mean_difference": -0.013, "mean_absolute_difference_as_percent_of_the_mean_size": 24.2, "mean_absolute_difference_in_changes_between_members_as_percent_of_their_mean_size": 45.5}, "HSE06 against r²SCAN": {"on_each_member's_sign": {"agree": 2, "disagree": 0}, "on_each_pair's_order": {"agree": 0, "disagree": 0, "too_close_to_tell": 1}, "mean_difference": -0.0645, "mean_absolute_difference_as_percent_of_the_mean_size": 107.5, "mean_absolute_difference_in_changes_between_members_as_percent_of_their_mean_size": null}}}, {"quantity": "the holes' optical mass, in free electron masses", "methods_and_checks": ["Plane-wave PAW calculations in VASP 6.6.1 (our patched build) of ordered supercells with the undoped lattice, on r²SCAN's structures (with rVV10 in a layered host), with no spin–orbit coupling. Our own script unfolds their bands onto the host's. The masses missed our check against measured plasma energies: for 10 pairs of host and dopant, HSE06's median error was 32%, and the meta-GGAs' 19 to 34%. In HSE06, Mo in In₂O₃ got no mass, and counts as a miss. P in Ge was within 1%, Sn in In₂O₃ about 10% too light, C in GaAs 45% too heavy, and Nb in SrTiO₃ 65% too light. Two labs' masses for Al in ZnO themselves differ by a factor of 1.8. Between two shapes of cell, for 120 donors and acceptors in r²SCAN, the dopant's effect on the Fermi level differed by a median of 0.006 eV (2% of its depth), and for one in ten by over 0.04 eV (9%). Its effect on the mass differed by under 4% of the mass for nine in ten."], "members": [{"member": "1% of the S sites (3.7×10²⁰ cm⁻³)", "r²SCAN": 0.76, "TASK": 0.724, "LAK": 0.736}, {"member": "2.08% of the S sites (7.7×10²⁰ cm⁻³)", "HSE06": 0.807, "r²SCAN": 0.907, "TASK": 0.87, "LAK": 0.866}], "agreement": {"margin": 0.06, "all methods": {"on_each_member's_sign": {"agree": 2, "disagree": 0}, "on_each_pair's_order": {"agree": 1, "disagree": 0}}, "TASK against r²SCAN": {"on_each_member's_sign": {"agree": 2, "disagree": 0}, "on_each_pair's_order": {"agree": 1, "disagree": 0}, "mean_difference": -0.0365, "mean_absolute_difference_as_percent_of_the_mean_size": 4.4, "mean_absolute_difference_in_changes_between_members_as_percent_of_their_mean_size": 0.7}, "LAK against r²SCAN": {"on_each_member's_sign": {"agree": 2, "disagree": 0}, "on_each_pair's_order": {"agree": 1, "disagree": 0}, "mean_difference": -0.0325, "mean_absolute_difference_as_percent_of_the_mean_size": 3.9, "mean_absolute_difference_in_changes_between_members_as_percent_of_their_mean_size": 11.6}}}, {"quantity": "the holes' optical mass over that of the undoped host's rigid bands with as many, less one, in %", "methods_and_checks": ["Plane-wave PAW calculations in VASP 6.6.1 (our patched build) of ordered supercells with the undoped lattice, on r²SCAN's structures (with rVV10 in a layered host), with no spin–orbit coupling. Our own script unfolds their bands onto the host's. Between two shapes of cell, for 120 donors and acceptors in r²SCAN, the dopant's effect on the Fermi level differed by a median of 0.006 eV (2% of its depth), and for one in ten by over 0.04 eV (9%). Its effect on the mass differed by under 4% of the mass for nine in ten."], "members": [{"member": "1% of the S sites (3.7×10²⁰ cm⁻³)", "r²SCAN": 8.0, "TASK": 7.0, "LAK": 7.0}, {"member": "2.08% of the S sites (7.7×10²⁰ cm⁻³)", "HSE06": 12.0, "r²SCAN": 18.0, "TASK": 17.0, "LAK": 15.0}], "agreement": {"margin": 8.0, "all methods": {"on_each_member's_sign": {"agree": 1, "disagree": 0, "too_close_to_tell": 1}, "on_each_pair's_order": {"agree": 0, "disagree": 0, "too_close_to_tell": 1}}, "TASK against r²SCAN": {"on_each_member's_sign": {"agree": 1, "disagree": 0, "too_close_to_tell": 1}, "on_each_pair's_order": {"agree": 1, "disagree": 0}, "mean_difference": -1.0, "mean_absolute_difference_as_percent_of_the_mean_size": 7.7, "mean_absolute_difference_in_changes_between_members_as_percent_of_their_mean_size": 0.0}, "LAK against r²SCAN": {"on_each_member's_sign": {"agree": 1, "disagree": 0, "too_close_to_tell": 1}, "on_each_pair's_order": {"agree": 0, "disagree": 0, "too_close_to_tell": 1}, "mean_difference": -2.0, "mean_absolute_difference_as_percent_of_the_mean_size": 15.4, "mean_absolute_difference_in_changes_between_members_as_percent_of_their_mean_size": 20.0}}}, {"quantity": "the lattice's mean linear strain over the dopants' density, in Å³", "methods_and_checks": ["r²SCAN+rVV10 in VASP 6.6.1 (our patched build): the stress of an ordered supercell, relaxed at the undoped lattice, over the host's stiffness. Against measured lattices, for 17 dopants in Si, Ge, diamond, GaAs, GaSb and two oxides, the median error in the strain over the dopants' density was 0.25 Å³, or 9%, with every sign right, which passed our check. In those oxides, Nb's in SrTiO₃ was 1% too large, and Sn's in In₂O₃ 37% too small. It has no layered host."], "members": [{"member": "1% of the S sites (3.7×10²⁰ cm⁻³)", "r²SCAN+rVV10": 2.47}, {"member": "2.08% of the S sites (7.7×10²⁰ cm⁻³)", "r²SCAN+rVV10": 3.11}, {"member": "6.25% of the S sites (2.3×10²¹ cm⁻³)", "note": "In TASK and LAK it has a moment. In HSE06, r²SCAN, TASK and LAK its carriers are neither clearly free nor clearly bound.", "r²SCAN+rVV10": 4.33}]}, {"quantity": "the strain across c over the dopants' density, in Å³", "methods_and_checks": ["r²SCAN+rVV10 in VASP 6.6.1 (our patched build): the stress of an ordered supercell, relaxed at the undoped lattice, over the host's stiffness. Against measured lattices, for 17 dopants in Si, Ge, diamond, GaAs, GaSb and two oxides, the median error in the strain over the dopants' density was 0.25 Å³, or 9%, with every sign right, which passed our check. In those oxides, Nb's in SrTiO₃ was 1% too large, and Sn's in In₂O₃ 37% too small. It has no layered host."], "members": [{"member": "1% of the S sites (3.7×10²⁰ cm⁻³)", "r²SCAN+rVV10": 4.3}, {"member": "2.08% of the S sites (7.7×10²⁰ cm⁻³)", "r²SCAN+rVV10": 3.72}, {"member": "6.25% of the S sites (2.3×10²¹ cm⁻³)", "note": "In TASK and LAK it has a moment. In HSE06, r²SCAN, TASK and LAK its carriers are neither clearly free nor clearly bound.", "r²SCAN+rVV10": 1.98}]}, {"quantity": "the strain along c over the dopants' density, in Å³", "methods_and_checks": ["r²SCAN+rVV10 in VASP 6.6.1 (our patched build): the stress of an ordered supercell, relaxed at the undoped lattice, over the host's stiffness. Against measured lattices, for 17 dopants in Si, Ge, diamond, GaAs, GaSb and two oxides, the median error in the strain over the dopants' density was 0.25 Å³, or 9%, with every sign right, which passed our check. In those oxides, Nb's in SrTiO₃ was 1% too large, and Sn's in In₂O₃ 37% too small. It has no layered host."], "members": [{"member": "1% of the S sites (3.7×10²⁰ cm⁻³)", "r²SCAN+rVV10": -1.18}, {"member": "2.08% of the S sites (7.7×10²⁰ cm⁻³)", "r²SCAN+rVV10": 1.87}, {"member": "6.25% of the S sites (2.3×10²¹ cm⁻³)", "note": "In TASK and LAK it has a moment. In HSE06, r²SCAN, TASK and LAK its carriers are neither clearly free nor clearly bound.", "r²SCAN+rVV10": 9.04}]}]}